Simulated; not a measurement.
{"formula": "Ca6N3IBr2", "space_group": "P-3m1", "property": "band gap under pressure", "method": {"name": "r²SCAN, from cells of slightly less and more volume with the shape and atoms relaxed, at 0 K", "program": "dft", "known_error": "In our tests of r²SCAN on nine mostly stiff crystals without moments, the gap's dE/d ln V was on average 1.0 eV from the measured one and its dE/dP 7 meV per GPa, though a soft crystal's error per GPa can be many times that."}, "notes": ["The slopes leave out spin–orbit coupling, which can change them.", "The remaining notes are on the crystal's structure and ground state.", "The gap in r²SCAN is typically 20 to 30% too narrow, by our tests.", "With spin–orbit coupling a gap in r²SCAN is usually too narrow, so it needn't be nearer the real one than the gap without."], "structure": {"cell": {"a": 3.738, "c": 20.975}, "sites": [["Ca", "2c", 0, 0, 0.268], ["Ca", "2d", "1/3", "2/3", 0.0575], ["Ca", "2d", "1/3", "2/3", 0.6171], ["N", "1a", 0, 0, 0], ["N", "2d", "1/3", "2/3", 0.3253], ["I", "1b", 0, 0, 0.5], ["Br", "2d", "1/3", "2/3", 0.8373]], "relaxed_in": "r²SCAN", "starting_structure": "a calculated one, made by putting other elements into a structure from the Materials Project or the Crystallography Open Database and relaxing it with the learned potential PET-OMat"}, "values": {"gap_slope_with_pressure_meV_per_GPa": -29.6, "gap_slope_with_log_volume_eV": 1.73, "least_direct_gap_slope_with_log_volume_eV": 1.56, "hydrostatic_bulk_modulus_GPa": 58.6}, "ground_state": {"method": "r²SCAN", "program": "dft", "energy_above_hull_meV_per_atom": 4, "band_gap_eV": 2.74, "band_gap_with_spin_orbit_eV": 2.57, "magnetic_order": "none"}, "notes_on_the_results": {"notes": ["With 2% less and more volume (steps of 0.02 in ln V), and the shape and atoms relaxed, the pressure changes by +1.22 and −1.12 GPa, which is a bulk modulus of 58.6 GPa. Each 1% of volume changes a by 0.30% and c by 0.41%.", "The r²SCAN gap changes by −36 meV when squeezed and by +33 meV when stretched, so dE/d ln V is 1.73 eV and dE/dP is −29.6 meV per GPa.", "The least direct gap changes by −32 meV when squeezed and by +30 meV when stretched, so its dE/d ln V is 1.56 eV and its dE/dP is −26.5 meV per GPa."]}, "run_times": {"this_property": ["r²SCAN relaxation in a fixed cell, 5 runs (12 atoms, 200 k-points): from 8 s (2 steps) to 12 s (3 steps) on 16 vCPUs (Intel Xeon), summing to 51 s.", "r²SCAN single point with band energies, 3 runs (12 atoms, 36 k-points, bands at 26 k-points): 11 to 13 s each on 4 vCPUs (Intel Xeon), summing to 36 s.", "Together these used 16 vCPU-minutes."]}}